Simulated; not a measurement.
{"formula": "Rb3Pr3P4S16", "space_group": "P-1", "property": "point defect", "of": {"defect": "N on S's site", "site": ["S", "2i", 0.4476, 0.1016, 0.3789]}, "method": {"name": "HSE06 supercell at one k-point, with the atoms held where r²SCAN+rVV10 left them after a search in PBEsol, and corrected for its size", "program": "VASP 6.6.1, with our DFT code for the band gap and the permittivities, and pydefect 0.10.1 for the correction"}, "notes": ["Only the nearest neighbours are listed, so longer bonds may be left out.", "The remaining notes are on the crystal's structure and ground state.", "Pr is calculated as trivalent, with its 4f electrons held in the core, so their moment and levels are left out. Its PAW file is pslibrary's, regenerated with an added f projector that was set by agreement with VASP.", "The gap in r²SCAN+rVV10 is usually too narrow, but the 4f levels that are left out, above all Pr's and Tb's, can really lie inside a wide gap, and make the real one narrower still."], "caution": "Some of these results are doubtful; see the notes after them.", "values": {"host_band_gap_eV": 3.27, "stable_charges": [1, -1], "transition_levels": [{"charges": "+1/-1", "above_valence_band_eV": 0.96, "below_conduction_band_eV": 2.31}]}, "structure": {"cell": {"a": 9.267, "b": 10.505, "c": 14.499, "alpha": 83.52, "beta": 87.93, "gamma": 80.34}, "sites": [["Rb", "2i", 0.1105, 0.1901, 0.2537], ["Rb", "2i", 0.231, 0.4207, 0.6492], ["Rb", "2i", 0.2934, 0.9181, 0.923], ["Pr", "2i", 0.2462, 0.4685, 0.9978], ["Pr", "2i", 0.2571, 0.7193, 0.2644], ["Pr", "2i", 0.2681, 0.9836, 0.5254], ["P", "2i", 0.0329, 0.2791, 0.9021], ["P", "2i", 0.0528, 0.7465, 0.489], ["P", "2i", 0.4944, 0.4281, 0.1848], ["P", "2i", 0.4928, 0.0647, 0.6853], ["S", "2i", 0.0011, 0.6839, 0.9612], ["S", "2i", 0.0589, 0.9133, 0.3959], ["S", "2i", 0.0581, 0.876, 0.1244], ["S", "2i", 0.0752, 0.5581, 0.1751], ["S", "2i", 0.1279, 0.5891, 0.4228], ["S", "2i", 0.1569, 0.2522, 0.4667], ["S", "2i", 0.1799, 0.747, 0.6011], ["S", "2i", 0.252, 0.2593, 0.883], ["S", "2i", 0.2732, 0.0803, 0.7038], ["S", "2i", 0.2862, 0.6311, 0.8281], ["S", "2i", 0.3957, 0.9414, 0.1949], ["S", "2i", 0.3943, 0.2885, 0.1389], ["S", "2i", 0.43, 0.4662, 0.314], ["S", "2i", 0.4436, 0.6016, 0.0959], ["S", "2i", 0.4476, 0.1016, 0.3789], ["S", "2i", 0.4511, 0.7852, 0.4058]], "relaxed_in": "r²SCAN+rVV10", "starting_structure": "a measured one from the Crystallography Open Database"}, "ground_state": {"method": "r²SCAN+rVV10", "program": "our DFT code", "energy_above_hull_meV_per_atom": 0, "magnetic_order_without_4f_moments": "none"}, "notes_on_the_results": {"notes": ["Charges from +1 to −1 were calculated, in a supercell of 104 atoms whose images lie 12.8 Å apart. There, at one mean-value k-point, away from Γ, VASP relaxed twelve defect structures with PBEsol, and then, with r²SCAN+rVV10, the best at each charge that the defect held. A relaxation stops, often at its first step in the second functional, once it is predicted to gain under 4 meV more in the first or 8 meV in the second, and that gain is counted. One that runs out of steps may have up to 50 meV left. The size correction (after Kumagai and Oba) uses a static permittivity of 6.2 to 9.6 by axis. Of three sites it is on the one that is lowest at a charge of −1, by 0.32 and 0.36 eV in PBEsol. Its other charges were started only there, and on another site its levels may differ. Of the 16 sites that S has, only three were calculated.", "VASP then ran HSE06 on three of the defect's structures and on the perfect cell, with the atoms held. Those are the states that were stable in r²SCAN or might become so, and the hybrid hasn't tested any other charge. The valence-band top is the perfect cell's highest level, moved by r²SCAN's step from its k-point to the true top, and the gap of 3.3 eV is HSE06's by our DFT code. The 4f electrons of Pr are held in the core, so any band edge, level or trapping that they would bring is left out.", "As the Fermi level rises through the gap, the defect's charge goes from +1 to −1. (+1/−1) lies 0.96 eV above the valence-band top and 2.31 eV below the conduction-band bottom. It takes more than one electron at once (negative U), and there the charge 0 lies 0.15 eV higher.", "Counting from the valence-band top, the study from r²SCAN+rVV10's energies, in the same gap, has (+1/−1) at 0.94 eV.", "At a charge of −1, it has 1 P at 1.59 Å and 2 Pr at 2.37 to 2.44 Å, where S had 1 P at 2.06 Å and 2 Pr at 2.94 to 2.98 Å, and lies 0.8 Å off the site. At a charge of +1, it has 1 P at 1.54 Å and 2 Pr at 2.43 to 2.60 Å, where S had 1 P at 2.06 Å and 2 Pr at 2.94 to 2.98 Å, and lies 1.2 Å off the site, and one S atom has moved 1.9 Å away from the defect's site, and two S have formed a bond of 2.03 Å.", "HSE06 often makes so wide a gap too narrow, by a few tenths of an eV or, in the widest, by over 2 eV, so levels may lie further from one edge or both than is given, and one just inside the true gap may be missed."], "on_the_method": {"known_error": "Only two deep acceptors' levels were checked, which were 0.06 and 0.13 eV deeper than measured."}}, "run_times": {"this_property": ["Our DFT code, r²SCAN single point, 2 runs (52 atoms): 21 s (8 k-points) and 33 s (32 k-points) on 16 vCPUs (Intel Xeon).", "Our DFT code, r²SCAN single point with band energies, 4 runs (52 atoms): from 17 s (18 k-points, bands at 4 k-points) to 90 s (8 k-points, bands at 41 k-points) on 16 vCPUs (Intel Xeon), summing to 3.5 min.", "Our DFT code, HSE06 single point with band energies (52 atoms, 4 k-points, bands at 3 k-points): 13 min on 32 vCPUs (Intel Xeon).", "Our DFT code, r²SCAN DFPT Γ-point phonons, permittivity and Born charges with their ground state (52 atoms, 12 k-points, 16-point k-mesh for the field's response in a reduced basis): 2.4 h on 16 vCPUs (AMD EPYC).", "pydefect, finite-size charge corrections, 13 runs: 2 to 4 s each on 4 vCPUs, summing to 29 s.", "Its runs, timed or not, include those on the perfect crystal, and the semilocal search for the defect's structures."]}}